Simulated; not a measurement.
{"formula": "CrFeSb4", "space_group": "P2/m", "property": "orbital make-up of the electronic states", "method": {"name": "r²SCAN, with Löwdin's projections of the states", "program": "our DFT code", "known_error": "In our tests on 61 crystals, our DFT code and VASP agreed within 0.05 eV on a centre and 1 point on a share nine times in ten, but another choice of orbitals often changes a share by 10 to 60% of itself, and typically moves a centre by 0.1 eV, or by 0.3 for an early metal's d and 0.7 for a metal's p."}, "notes": ["Our DFT code projects the states on free atoms' orbitals, made orthogonal by Löwdin's method, and our own script averages over energy, so counts and shares are approximate.", "A shell's centre is the mean energy of the middle 80% of its filled states, over all its element's atoms, and its marks are the means around their 10% and 90% points. Its count includes its share of the bonds, so a formally empty shell has one too.", "Energies are from the Fermi level, and states are counted down to −12 eV, or −17 for Cr 3d, Sb 5s and Sb 5p. A shell may have gaps between its marks, so its centre is a mean and needn't be a level. Weight in a distant band can pull a mark far out, and the centre too.", "Densities of states are of both spins, and are converged to about 5%, except beside narrow peaks and in dips. Those at the Fermi level are averaged over about 0.1 eV, so beside a steep edge they take in its tail.", "The rest of the states lies in shells that aren't named, such as most elements' outer s, or in no orbital, as between the atoms. Most metals' empty p shells aren't projected on, so their neighbours' counts and shares take in part of that weight.", "These states are calculated without spin–orbit coupling, which would split Sb 5p.", "The remaining notes are on the crystal's structure and ground state.", "r²SCAN puts the magnetic metals Cr, Fe and Co too low in energy beside many of their compounds, so one that has been made can seem unstable, most of all where that element is among its competing phases.", "A non-collinear magnetic order, of which none was calculated, may be lower.", "r²SCAN can give a metal moments that are too large, or that the real one lacks, and can choose the wrong order."], "caution": "The crystal's structure or ground state is in some doubt; see the notes after the results.", "structure": {"cell": {"a": 5.953, "b": 3.28, "c": 6.76, "beta": 90.03}, "sites": [["Cr", "1a", 0, 0, 0], ["Fe", "1h", 0.5, 0.5, 0.5], ["Sb", "2m", 0.1933, 0, 0.3689], ["Sb", "2n", 0.3269, 0.5, 0.8512]], "relaxed_in": "r²SCAN", "starting_structure": "a calculated one from the Materials Project"}, "values": {"filled_shells": {"Cr 3d": {"electrons_per_atom": 5.0, "centre_eV": -1.82, "lower_mark_eV": -3.9, "upper_mark_eV": -0.6}, "Fe 3d": {"electrons_per_atom": 7.0, "centre_eV": -1.82, "lower_mark_eV": -3.5, "upper_mark_eV": -0.4}, "Sb 5s": {"electrons_per_atom": 1.7, "centre_eV": -9.26, "lower_mark_eV": -11.4, "upper_mark_eV": -5.0}, "Sb 5p": {"electrons_per_atom": 3.4, "centre_eV": -2.95, "lower_mark_eV": -6.7, "upper_mark_eV": -0.9}}, "states_at_the_fermi_level_per_eV_per_atom": 0.53, "mean_states_per_eV_per_atom_in_ranges_from_the_fermi_level": {"−1.5 to 0 eV": 0.87, "−0.3 to 0 eV": 0.69, "0 to 0.3 eV": 0.22, "0 to 1.5 eV": 0.41}, "shares_at_the_fermi_level_percent": {"Fe 3d": 34, "Sb 5p": 33, "Cr 3d": 28, "Sb 5s": 2, "the rest": 3}, "states_at_the_fermi_level_per_eV_per_atom_of_its_element": {"Cr 3d": 0.9, "Fe 3d": 1.08, "Sb 5s": 0.019, "Sb 5p": 0.26}}, "ground_state": {"method": "r²SCAN", "program": "our DFT code", "energy_above_hull_meV_per_atom": 70, "magnetic_order": "antiferromagnetic"}, "notes_on_the_results": {"notes": ["Within 1.5 eV of the Fermi level the density of states, per eV and atom and averaged over about 0.1 eV, is highest (1.44) at the lower end of that range. Within 1.5 eV of the Fermi level it is lowest (0.11) at +0.30 eV.", "The remaining notes are on the crystal's structure and ground state.", "In its magnetic order, a distortion strains the crystal by up to 0.3% and shifts atoms by up to 0.01 Å, which is averaged out in the structure that is given."]}, "run_times": {"this_property": ["Our DFT code, r²SCAN single point with density of states (12 atoms, 6×6×6 k-mesh, 1,210-point k-mesh for the density of states, spin-polarised): 3.8 min on 16 vCPUs (Intel Xeon)."]}}